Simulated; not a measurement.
{"formula": "ZnMoF6", "space_group": "R-3", "property": "magnetic ground state among collinear orders", "method": {"name": "r²SCAN+U (U = 2.7 eV on Mo)", "program": "dft", "known_error": "On oxides and halides with a U in our tests, it told rightly whether a magnet has a net moment or is an antiferromagnet in 158 of 184, missed measured ordered moments by 0.3 μB on average, and gave an order to 10 of 11 that really have none. Its competing phases and elements may have used one too. Put on one zero, their energies agreed within 0.13 meV per atom in nine of ten, but about one magnetic run in fifty ended in another state."}, "notes": ["The moments are spins alone, and a site's is that within a sphere whose radius is about 0.4 of its atom's shortest bond. That holds only a third to three quarters of a 4d or 5d ion's spin.", "The gap in r²SCAN+U may be too narrow, but a U on Mo or W can also open a gap in a crystal that is really a metal."], "caution": "Some of these results are doubtful; see the notes after them.", "values": {"magnetic_order": "ferromagnetic", "kind_of_order_is_decided_in_this_method": false, "net_moment_μB_per_formula_unit": 2.0, "magnetisation_T": 0.22, "site_moments_μB": {"Mo": 1.13}, "list_of_orders": [{"order": "spins opposed in 2/3 of the Mo–Mo pairs at 5.08 Å and 1/3 at 5.54 Å", "energy_meV_per_magnetic_atom": -0.1}, {"order": "parallel spins", "energy_meV_per_magnetic_atom": 0}, {"order": "spins opposed in 2/3 of the Mo–Mo pairs at 5.08 Å and 2/3 at 5.54 Å", "energy_meV_per_magnetic_atom": 0.0}, {"order": "spins opposed in none of the Mo–Mo pairs at 5.08 Å and all at 5.54 Å", "energy_meV_per_magnetic_atom": 0.5}]}, "structure": {"cell": {"a": 5.077, "c": 14.115}, "sites": [["Zn", "3a", 0, 0, 0], ["Mo", "3b", 0, 0, 0.5], ["F", "18f", 0.0075, 0.3733, 0.2498]], "relaxed_in": "r²SCAN+U (U = 2.7 eV on Mo)", "starting_structure": "a calculated one from the Materials Project"}, "ground_state": {"method": "r²SCAN+U", "program": "dft", "energy_above_hull_meV_per_atom": 0}, "notes_on_the_results": {"notes": ["By their coarse meshes of k-points, the list's energies can be several meV off.", "The lowest orders that were compared lie within 1 meV per magnetic atom of each other, so in this method the crystal would order only below about 10 K, if at all, unless other pairs of spins couple more strongly.", "The magnetic order is undecided, since the lowest states are too close to rank with confidence. One of them has opposed spins and no net moment, and the values are for another.", "No state is clearly lower than this one, of those found from five collinear starts. The list's distances and energies, per Mo, are from rougher runs with fewer k-points, on the structure relaxed from parallel spins. With the full k-points, and relaxed only where that promised a gain, the best other state lies 0.1 meV per Mo lower. That is so slight that parallel spins are shown by convention. The gap depends on the order: in r²SCAN+U and on the same k-points, another state, with opposed spins and no net moment, has a gap that is 0.05 eV wider. The list leaves out the state without moments, which lies at +2098.", "The electrons with a U may settle in several states, and this is the lowest that a search found in this cell."]}}